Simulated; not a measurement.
{"formula": "K2ReI2Cl4", "space_group": "I4/mmm", "property": "relaxed structure and formation energy", "method": {"name": "r²SCAN+rVV10", "program": "our DFT code"}, "notes": ["A learned potential took the relaxation's first steps, and DFT finished it. No distortion of lower symmetry was looked for, except any that an order of spins or orbitals brings, so the crystal may be unstable against one.", "The values with spin–orbit coupling rest on a further run, with no atom moved and the spins started along c. All the others leave it out. In our tests on six compounds, our DFT code and VASP differed by 0.01 eV per atom on average in the coupling's effect on the formation energy.", "The hull is built from a list of measured and predicted phases of these elements, in the same method. Most of those were relaxed by a learned potential and then loosely by DFT, which in a few left the potential's cell as it was.", "In our tests the cohesive energies of 22 transition metals missed by 0.4 eV per atom on average, and a compound carries its elements' errors in proportion.", "The formation energy is relative to bcc K, hcp Re, solid I₂ and Cl₂ molecules.", "Our list of phases has no other structure of this formula, so none was compared.", "Its gap is called direct or indirect in the zone of the magnetic cell, which is twice as large as the crystal's primitive cell and folds its bands.", "Without a U, the gap in r²SCAN+rVV10 of a compound with moments on an open d shell can be several times too narrow.", "With spin–orbit coupling a gap in r²SCAN+rVV10 is usually too narrow, so it needn't be nearer the real one than the gap without.", "The magnetic orders were compared without spin–orbit coupling, which is strong on Re, and can change which is lowest.", "r²SCAN+rVV10 can choose the wrong magnetic order, or give one to a crystal that really has none."], "values": {"formation_energy_eV_per_atom": -1.324, "energy_above_hull_meV_per_atom": 30, "cohesive_energy_eV_per_atom": 3.32, "band_gap_eV": 1.77, "gap_is_direct": false, "least_direct_gap_eV": 1.88, "density_g_per_cm3": 3.99, "volume_Å3_per_atom": 30.56, "magnetic_order": "antiferromagnetic", "kind_of_order_is_decided_in_this_method": true, "net_moment_μB_per_formula_unit": 0.0, "formation_energy_with_spin_orbit_eV_per_atom": -1.312, "band_gap_with_spin_orbit_eV": 1.54, "dimensions_of_bonding": 3, "is_polar": false, "nearest_neighbours_Å": {"Re–Cl": 2.36, "Re–I": 2.73, "K–I": 3.61}, "neighbours": {"K": "4 I at 3.61 Å and 8 Cl at 3.68 Å [KI₄Cl₈ cuboctahedron]", "Re": "4 Cl at 2.36 Å and 2 I at 2.73 Å [ReCl₄I₂ octahedron]", "I": "1 Re at 2.73 Å and 4 K at 3.61 Å", "Cl": "1 Re at 2.36 Å and 4 K at 3.68 Å"}, "lowest_mixture_of_other_formulas": [{"formula": "K2ReCl6", "space_group": "Fm-3m", "share_of_atoms": 0.667, "formation_energy_eV_per_atom": -1.634, "structure_is_from": "the Materials Project"}, {"formula": "K2ReI6", "space_group": "P2_1/c", "share_of_atoms": 0.333, "formation_energy_eV_per_atom": -0.796, "structure_is_from": "the Materials Project"}], "energy_above_that_mixture_meV_per_atom": 30}, "structure": {"cell": {"a": 7.217, "c": 10.56}, "sites": [["K", "4d", 0, 0.5, 0.25], ["Re", "2a", 0, 0, 0], ["I", "4e", 0, 0, 0.2587], ["Cl", "8h", 0.2311, 0.2311, 0]], "relaxed_in": "r²SCAN+rVV10", "before_relaxation": {"source": "a calculated one from the Alexandria database", "space_group": "I4/mmm", "cell": {"a": 7.462, "c": 10.817}, "sites": [["K", "4d", 0, 0.5, 0.25], ["Re", "2a", 0, 0, 0], ["I", "4e", 0, 0, 0.2548], ["Cl", "8h", 0.2249, 0.2249, 0]]}}, "notes_on_the_results": {"on_the_method": {"known_error": "On compounds with a large volume per atom in our tests, it missed measured formation enthalpies by 0.06 eV per atom and volumes by 1.7% on average. Its competing phases and elements may have used any of our builds. Put on one zero, their energies agreed within 0.13 meV per atom in nine of ten, but about one magnetic run in fifty ended in another state."}}, "run_times": {"relaxation_and_ground_state": ["The learned potential PET-MAD, first guess at the structure, which DFT may not use (9 atoms): 10 s on 4 vCPUs (AMD EPYC).", "Our DFT code, r²SCAN+rVV10 single point, 8 runs: from 13 s (9 atoms, 75 k-points, light settings) to 34 s (18 atoms, 32 k-points, spin-polarised, light settings) on 4 vCPUs (Intel Xeon), summing to 3.2 min.", "Our DFT code, r²SCAN+rVV10 single point, 3 runs (18 atoms, spin-polarised): from 4 s (32 k-points, light settings) to 14 s (72 k-points) on 16 vCPUs, summing to 24 s.", "Our DFT code, r²SCAN+rVV10 relaxation (9 atoms, 75 k-points, spin-polarised, 5 steps): 12 s on 16 vCPUs (Intel Xeon).", "Our DFT code, r²SCAN+rVV10 single point with band energies, 3 runs (18 atoms, spin-polarised): from 12 s (18 k-points, bands at 9 k-points) to 25 s (72 k-points, bands at 30 k-points) on 16 vCPUs (Intel Xeon), summing to 56 s.", "Our DFT code, r²SCAN+rVV10+SOC single point with band energies, 2 runs (18 atoms, 18 k-points): 14 s (with a search for the band edges over many further k-points) and 31 s (bands at 9 k-points) on 16 vCPUs.", "Together these used 50 vCPU-minutes."]}}